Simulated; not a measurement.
{"formula": "MnGe3Br8", "space_group": "R-3m", "property": "band gap", "method": {"name": "HSE06, without phonons or spin–orbit coupling", "program": "dft", "known_error": "We have no test on such magnets, and in our tests on 44 magnetic insulators of 3d metals HSE06 missed the measured gap by 0.7 eV on average."}, "notes": ["Whether the gap is direct is judged in the zone of the magnetic cell, which is twice as large as the crystal's primitive cell and folds its bands.", "Excitations within a partly filled d shell can absorb light far below this gap.", "The remaining notes are on the crystal's structure and ground state.", "r²SCAN+U+rVV10 can choose the wrong magnetic order, or give one to a crystal that really has none."], "structure": {"cell": {"a": 7.941, "c": 18.941}, "sites": [["Mn", "3a", 0, 0, 0], ["Ge", "9e", 0.5, 0, 0], ["Br", "6c", 0, 0, 0.248], ["Br", "18h", 0.161, 0.839, 0.0825]], "relaxed_in": "r²SCAN+U+rVV10 (U = 1.7 eV on Mn)", "starting_structure": "a calculated one from the Alexandria database"}, "values": {"band_gap_eV": 3.22, "gap_type": "indirect", "least_direct_gap_eV": 3.32, "sizes_of_the_largest_moments_within_atomic_spheres_μB": {"Mn": 4.57}}, "ground_state": {"method": "r²SCAN+U+rVV10", "program": "dft", "energy_above_hull_meV_per_atom": 14, "band_gap_eV": 2.7, "magnetic_order": "antiferromagnetic"}, "notes_on_the_results": {"notes": ["The remaining notes are on the crystal's structure and ground state.", "The crystal's relaxation began in space group C2/m with 12 atoms in the primitive cell, and ended within 0.03 Å of the higher symmetry of space group R-3m.", "The spins lie 7.8 Å or more apart and hardly couple, so they would be paramagnetic at all but the lowest temperatures."]}, "run_times": {"this_property": ["HSE06 single point with band energies (24 atoms, 12 k-points, bands at 7 k-points, spin-polarised): 78 s on 32 vCPUs (Intel Xeon)."]}}